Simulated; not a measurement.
{"formula": "C5H6N3Br", "space_group": "P-1", "property": "Bader charges", "method": {"name": "r²SCAN+rVV10, with Bader's analysis of the density", "program": "our DFT code", "known_error": "In our tests on over 100 crystals, our DFT code's and VASP's mean charges of an element differed by 0.01 e in the median, and by about 0.3 e at most, in perchlorates, where our DFT code's match a calculation with all the electrons."}, "notes": ["Sites are numbered by element in the order of the structure's list, and are given only where an element's atoms differ by 0.05 e or more.", "A Bader charge is not an oxidation state: in a salt it's usually smaller, and in an alloy it also counts how the atoms share the space.", "Our own script averages the atoms' charges, and gives any maximum of the density on a bond between two like atoms of a non-metal or metalloid to those atoms.", "The remaining notes are on the crystal's structure and ground state.", "In a crystal of molecules, the gap in r²SCAN+rVV10 was typically 35 to 45% narrower than by G₀W₀ in our tests."], "structure": {"cell": {"a": 3.845, "b": 9.418, "c": 9.921, "alpha": 65.48, "beta": 83.9, "gamma": 94.62}, "sites": [["C", "2i", 0.0247, 0.0115, 0.2305], ["C", "2i", 0.1277, 0.1481, 0.0993], ["C", "2i", 0.1532, 0.7132, 0.7908], ["C", "2i", 0.1762, 0.9777, 0.6505], ["C", "2i", 0.4353, 0.56, 0.6758], ["H", "2i", 0.1664, 0.4771, 0.9009], ["H", "2i", 0.2848, 0.1466, 0.0023], ["H", "2i", 0.2729, 0.0806, 0.5458], ["H", "2i", 0.3123, 0.3626, 0.3649], ["H", "2i", 0.2873, 0.5898, 0.5815], ["H", "2i", 0.5165, 0.5618, 0.287], ["N", "2i", 0.0381, 0.2857, 0.0867], ["N", "2i", 0.2403, 0.5746, 0.801], ["N", "2i", 0.2629, 0.8409, 0.6596], ["Br", "2i", 0.1516, 0.8152, 0.2484]], "relaxed_in": "r²SCAN+rVV10", "starting_structure": "a measured one from the Crystallography Open Database"}, "values": {"mean_charges_e": {"C": 0.63, "H": 0.14, "N": -1.29, "Br": -0.09}, "charges_of_unlike_sites_e": {"C1": -0.11, "C2": 0.62, "C3": 1.63, "C4": 0.63, "C5": 0.38, "H1": 0.5, "H2": 0.09, "H3": 0.13, "H4": 0.04, "H5": 0.03, "H6": 0.03}, "mean_basin_volumes_Å3": {"C": 8.5, "H": 5.9, "N": 15.2, "Br": 35.6}}, "ground_state": {"method": "r²SCAN+rVV10", "program": "our DFT code", "energy_above_hull_meV_per_atom": 280, "magnetic_order": "none"}, "notes_on_the_results": {"notes": ["The remaining notes are on the crystal's structure and ground state.", "Its volume ends 6% smaller than in the measured structure from which it began. The calculation leaves out thermal and zero-point expansion."]}, "run_times": {"this_property": ["Our DFT code, r²SCAN+rVV10 single point with Bader charges (30 atoms, 160 k-points): 15 s on 16 vCPUs (AMD EPYC)."]}}